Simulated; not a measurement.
{"formula": "RbK2TlBr6", "space_group": "R3", "property": "orbital make-up of the electronic states", "method": {"name": "r²SCAN+rVV10, with Löwdin's projections of the states", "program": "our DFT code", "known_error": "In our tests on 61 crystals, our DFT code and VASP agreed within 0.05 eV on a centre and 1 point on a share nine times in ten, but another choice of orbitals often changes a share by 10 to 60% of itself, and typically moves a centre by 0.1 eV, or by 0.3 for an early metal's d and 0.7 for a metal's p."}, "notes": ["Our DFT code projects the states on free atoms' orbitals, made orthogonal by Löwdin's method, and our own script averages over energy, so counts and shares are approximate.", "A shell's centre is the mean energy of the middle 80% of its filled states, over all its element's atoms, and its marks are the means around their 10% and 90% points. Its count includes its share of the bonds, so a formally empty shell has one too.", "Energies are from the valence-band top, and states are counted down to −17 eV. A shell may have gaps between its marks, so its centre is a mean and needn't be a level. Weight in a distant band can pull a mark far out, and the centre too.", "The shares of the highest filled and the lowest empty state are means over any states that are degenerate with them. Those within 0.3 eV can differ, since a flatter band nearby can outweigh that state.", "The rest of the states lies in shells that aren't named, such as most elements' outer s, or in no orbital, as between the atoms. Most metals' empty p shells aren't projected on, so their neighbours' counts and shares take in part of that weight.", "These states are calculated without spin–orbit coupling, which would split Br 4p, Rb 4p and Tl 6p.", "The remaining notes are on the crystal's structure and ground state.", "The gap of a halide in r²SCAN+rVV10 is typically 25 to 35% too narrow, by our tests."], "values": {"filled_shells": {"Rb 4p": {"electrons_per_atom": 6.0, "centre_eV": -8.85, "lower_mark_eV": -8.9, "upper_mark_eV": -8.8}, "K 3p": {"electrons_per_atom": 6.0, "centre_eV": -11.6, "lower_mark_eV": -11.7, "upper_mark_eV": -11.5}, "Tl 6s": {"electrons_per_atom": 1.1, "centre_eV": -5.04, "lower_mark_eV": -10.0, "upper_mark_eV": -4.9}, "Tl 6p": {"electrons_per_atom": 1.4, "centre_eV": null, "lower_mark_eV": null, "upper_mark_eV": -1.8}, "Br 4p": {"electrons_per_atom": 5.5, "centre_eV": -0.66, "lower_mark_eV": -2.1, "upper_mark_eV": -0.1}}, "shares_within_0.3_eV_of_the_valence_band_top_percent": {"Br 4p": 98, "the rest": 2}, "shares_within_0.3_eV_of_the_conduction_band_bottom_percent": {"Br 4p": 53, "Tl 6s": 40, "the rest": 7}, "shares_of_the_highest_filled_state_percent": {"Br 4p": 99, "the rest": 1}, "shares_of_the_lowest_empty_state_percent": {"Br 4p": 46, "Tl 6s": 36, "the rest": 17}}, "structure": {"cell": {"a": 8.068, "c": 20.17}, "sites": [["Rb", "3a", 0, 0, 0], ["K", "3a", 0, 0, 0.2065], ["K", "3a", 0, 0, 0.7217], ["Tl", "3a", 0, 0, 0.5123], ["Br", "9b", 0.0045, 0.7302, 0.5966], ["Br", "9b", 0.0675, 0.3626, 0.104]], "relaxed_in": "r²SCAN+rVV10", "starting_structure": "a calculated one from the Alexandria database"}, "ground_state": {"method": "r²SCAN+rVV10", "program": "our DFT code", "energy_above_hull_meV_per_atom": 45, "magnetic_order": "none"}, "notes_on_the_results": {"notes": ["Part of Tl 6p lies far down, among the s bands, which pull its lower mark down to −13.1 eV, and can pull its centre too, which comes out at −5.43 eV, so neither is given as a value.", "The highest energy at which Rb 4p holds most of the states is −8.81 eV, and the next band begins 3.85 eV above that. The highest energy at which K 3p holds most of the states is −11.46 eV, and the next band begins 1.30 eV above that."]}, "run_times": {"this_property": ["Our DFT code, r²SCAN+rVV10 single point with density of states (10 atoms, 4×4×4 k-mesh, 9×9×9 k-mesh for the density of states): 49 s on 16 vCPUs (Intel Xeon)."]}}